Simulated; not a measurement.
{"formula": "TaC", "space_group": "Fm-3m", "property": "orbital make-up of the electronic states", "method": {"name": "r²SCAN, with Löwdin's projections of the states", "program": "our DFT code", "known_error": "In our tests on 61 crystals, our DFT code and VASP agreed within 0.05 eV on a centre and 1 point on a share nine times in ten, but another choice of orbitals often changes a share by 10 to 60% of itself, and typically moves a centre by 0.1 eV, or by 0.3 for an early metal's d and 0.7 for a metal's p."}, "notes": ["Our DFT code projects the states on free atoms' orbitals, made orthogonal by Löwdin's method, and our own script averages over energy, so counts and shares are approximate.", "A shell's centre is the mean energy of the middle 80% of its filled states, over all its element's atoms, and its marks are the means around their 10% and 90% points. Its count includes its share of the bonds, so a formally empty shell has one too.", "Energies are from the Fermi level, and states are counted down to −17 eV. A shell may have gaps between its marks, so its centre is a mean and needn't be a level. Weight in a distant band can pull a mark far out, and the centre too.", "Densities of states are of both spins, and are converged to about 5%, except beside narrow peaks and in dips. Those at the Fermi level are averaged over about 0.1 eV, so beside a steep edge they take in its tail.", "The rest of the states lies in shells that aren't named, such as most elements' outer s, or in no orbital, as between the atoms. Most metals' empty p shells aren't projected on, so their neighbours' counts and shares take in part of that weight.", "These states are calculated without spin–orbit coupling, which would split Ta 5d."], "values": {"filled_shells": {"Ta 5d": {"electrons_per_atom": 3.7, "centre_eV": null, "lower_mark_eV": null, "upper_mark_eV": -1.1}, "C 2p": {"electrons_per_atom": 3.4, "centre_eV": -5.06, "lower_mark_eV": -7.3, "upper_mark_eV": -2.2}}, "states_at_the_fermi_level_per_eV_per_atom": 0.3, "mean_states_per_eV_per_atom_in_ranges_from_the_fermi_level": {"−1.5 to 0 eV": 0.26, "−0.3 to 0 eV": 0.29, "0 to 0.3 eV": 0.31, "0 to 1.5 eV": 0.38}, "shares_at_the_fermi_level_percent": {"Ta 5d": 72, "C 2p": 23, "the rest": 5}, "states_at_the_fermi_level_per_eV_per_atom_of_its_element": {"Ta 5d": 0.43, "C 2p": 0.14}}, "structure": {"cell": {"a": 4.462}, "sites": [["Ta", "4a", 0, 0, 0], ["C", "4b", 0.5, 0.5, 0.5]], "relaxed_in": "r²SCAN", "starting_structure": "a measured one from the Crystallography Open Database"}, "ground_state": {"method": "r²SCAN", "program": "our DFT code", "energy_above_hull_meV_per_atom": 0, "magnetic_order": "none"}, "notes_on_the_results": {"notes": ["Part of Ta 5d lies far down, among the s bands, which pull its lower mark down to −11.3 eV, and can pull its centre too, which comes out at −5.23 eV, so neither is given as a value.", "Within 1.5 eV of the Fermi level the density of states, per eV and atom and averaged over about 0.1 eV, is highest (0.49) at +1.35 eV. Within 1.5 eV of the Fermi level it is lowest (0.20) at the lower end of that range."]}, "run_times": {"this_property": ["Our DFT code, r²SCAN single point with density of states (2 atoms, 14×14×14 k-mesh, 25×25×25 k-mesh for the density of states): 4 s on 4 vCPUs (AMD EPYC)."]}}